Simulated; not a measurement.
{"formula": "La2CoGeO6", "space_group": "P2_1/c", "property": "phonon spectrum", "method": {"name": "harmonic phonons by finite displacements in r²SCAN+U", "program": "The DFT code for the forces and phonopy 4.13 for the interpolation, with our own scripts for the force constants and sums", "known_error": "In our tests of r²SCAN on magnetic insulators, mostly with a U, the highest optical frequency at Γ, without any longitudinal shift, was typically 1% from the measured one and at worst 35% (17 crystals), and the entropy, which lacks the spins' part, up to 22% too low (4)."}, "notes": ["The force constants are from frozen waves at 8 distinct wavevectors, on a superlattice that is at least 11 Å across.", "Its magnetic state has less symmetry than its space group, as has any distortion that comes with it, which can split modes, and where it makes two kinds of one named point, the softer is listed.", "The LO–TO splitting is from Born charges and ε∞ found by perturbation theory with PBEsol+U, on the crystal as relaxed in PBEsol+U, with a U of 3.32 eV on Co, so the longitudinal modes and the highest frequency are less sure than the rest.", "The sums over the modes are given whether or not the crystal survives to each temperature, and leave out anharmonicity, thermal expansion and the spins' part.", "An instability between the calculated wavevectors could be missed, as could a weak one to a uniform strain.", "The Debye temperature is that of a Debye spectrum with the same mean frequency, and can lie far from the usual one, which rests on the sound waves.", "The dispersion's lines are in the reciprocal axes of the conventional cell, and run from Γ up to the wave that doubles the primitive cell. A point with * is interpolated, which is least sure for the lowest branches, and can make a real mode imaginary. At ζ = 0 the longitudinal modes have their shift for that direction. The moments make some equivalent directions unlike. Each line is only one of those, and its indices don't say which.", "Wavevectors q are in the reciprocal axes of the conventional cell.", "The remaining notes are on the crystal's structure and ground state.", "In our tests on oxides, the gap in r²SCAN with a U missed measured ones by 0.5 eV on average, and was about as often too wide as too narrow.", "r²SCAN+U can choose the wrong magnetic order, or give one to a crystal that really has none."], "structure": {"cell": {"a": 5.538, "b": 5.543, "c": 9.548, "beta": 125.14}, "sites": [["La", "4e", 0.2569, 0.0307, 0.7504], ["Co", "2a", 0, 0, 0], ["Ge", "2d", 0.5, 0, 0.5], ["O", "4e", 0.1887, 0.0123, 0.2625], ["O", "4e", 0.2722, 0.7087, 0.0386], ["O", "4e", 0.3344, 0.2307, 0.0404]], "relaxed_in": "r²SCAN+U (U = 2.3 eV on Co)", "starting_structure": "a calculated one from the Alexandria database"}, "values": {"has_imaginary_modes": false, "highest_frequency_cm-1": 693, "optical_frequencies_at_gamma_cm-1": [79, 84, 100, 119, 125, 132, 135, 140, 140, 158, 160, 160, 161, 166, 166, 171, 179, 193, 227, 230, 234, 243, 249, 255, 260, 281, 282, 288, 297, 310, 318, 344, 347, 356, 364, 367, 375, 394, 419, 420, 422, 423, 426, 428, 436, 451, 507, 514, 555, 560, 567, 576, 583, 594, 612, 674, 693], "frequencies_at_zone_boundary_cm-1": {"q = (0, 0, 1/2)": [62, 62, 67, 67, 113, 113, 114, 114, 128, 128, 131, 131, 147, 147, 165, 165, 176, 176, 188, 188, 204, 204, 236, 236, 252, 252, 258, 259, 282, 282, 298, 298, 310, 310, 346, 346, 363, 363, 378, 378, 418, 418, 422, 422, 440, 440, 477, 477, 484, 484, 518, 518, 564, 564, 588, 588, 634, 634, 687, 687], "q = (1/2, 1/2, 1/2)": [74, 74, 83, 83, 99, 99, 112, 112, 115, 115, 138, 138, 162, 162, 167, 167, 196, 197, 203, 203, 232, 233, 237, 237, 240, 240, 253, 253, 281, 281, 304, 304, 320, 320, 353, 353, 372, 372, 397, 398, 399, 399, 407, 407, 423, 423, 507, 507, 519, 520, 560, 560, 571, 571, 577, 577, 615, 616, 671, 672], "q = (1/2, 0, 1/2)": [79, 79, 85, 85, 95, 95, 112, 112, 126, 126, 132, 132, 166, 166, 176, 176, 178, 178, 196, 196, 211, 211, 219, 219, 247, 247, 250, 250, 278, 278, 292, 292, 307, 307, 341, 341, 366, 366, 383, 383, 394, 394, 412, 412, 473, 473, 486, 486, 505, 505, 534, 534, 538, 538, 569, 569, 658, 658, 683, 683], "q = (1/2, 1/2, 0)": [79, 79, 85, 85, 96, 96, 108, 108, 123, 123, 127, 127, 177, 177, 180, 180, 204, 204, 209, 209, 214, 214, 230, 230, 243, 243, 248, 248, 275, 276, 312, 312, 324, 325, 343, 343, 371, 371, 384, 384, 398, 398, 403, 403, 476, 476, 502, 502, 514, 514, 520, 520, 566, 566, 572, 572, 641, 641, 672, 672], "q = (0, 1/2, 0)": [80, 80, 82, 82, 102, 102, 117, 117, 122, 122, 130, 130, 163, 163, 192, 192, 197, 198, 201, 201, 205, 205, 235, 236, 245, 245, 255, 255, 281, 281, 303, 303, 322, 323, 341, 341, 366, 366, 386, 386, 404, 404, 425, 425, 474, 474, 476, 476, 502, 502, 518, 518, 547, 547, 568, 568, 653, 653, 678, 678], "q = (0, 1/2, 1/2)": [81, 81, 86, 86, 95, 95, 103, 103, 122, 122, 128, 128, 180, 180, 183, 183, 197, 197, 199, 199, 226, 226, 232, 232, 236, 236, 246, 246, 287, 288, 300, 300, 314, 314, 349, 350, 365, 366, 387, 387, 396, 396, 422, 422, 489, 489, 497, 497, 497, 497, 507, 507, 536, 536, 546, 546, 666, 666, 679, 679], "q = (1/2, 0, 0)": [84, 85, 90, 90, 95, 96, 108, 115, 117, 119, 119, 124, 172, 172, 173, 176, 180, 195, 198, 198, 215, 218, 225, 230, 232, 234, 244, 251, 263, 268, 285, 290, 315, 327, 332, 344, 363, 367, 375, 381, 381, 390, 415, 420, 481, 488, 493, 502, 512, 513, 523, 523, 534, 535, 544, 547, 667, 670, 684, 685]}, "dispersion_cm-1": {"(ζ, 0, 0)": {"ζ = 0": [0, 0, 0, 79, 84, 100, 119, 125, 132, 135, 140, 141, 158, 160, 161, 164, 166, 171, 179, 189, 193, 227, 232, 234, 243, 250, 260, 281, 282, 284, 288, 297, 310, 319, 343, 352, 356, 364, 371, 394, 419, 420, 422, 423, 426, 428, 436, 451, 507, 514, 520, 555, 561, 567, 583, 584, 612, 642, 674, 693], "ζ = 1/4*": [52, 57, 83, 84, 96, 98, 112, 115, 126, 133, 134, 135, 157, 163, 170, 174, 175, 178, 182, 195, 197, 206, 223, 232, 243, 247, 255, 272, 279, 284, 286, 294, 309, 322, 340, 347, 360, 362, 371, 375, 400, 408, 423, 423, 447, 451, 457, 489, 508, 514, 527, 530, 551, 552, 558, 570, 651, 654, 679, 690], "ζ = 1/2": [84, 85, 90, 90, 95, 96, 108, 115, 117, 119, 119, 124, 172, 172, 173, 176, 180, 195, 198, 198, 215, 218, 225, 230, 232, 234, 244, 251, 263, 268, 285, 290, 315, 327, 332, 344, 363, 367, 375, 381, 381, 390, 415, 420, 481, 488, 493, 502, 512, 513, 523, 523, 534, 535, 544, 547, 667, 670, 684, 685]}, "(0, ζ, 0)": {"ζ = 0": [0, 0, 0, 79, 84, 100, 119, 127, 132, 135, 140, 141, 160, 160, 161, 166, 166, 171, 179, 187, 194, 227, 230, 237, 249, 255, 260, 276, 282, 288, 288, 299, 310, 318, 347, 349, 364, 367, 375, 394, 415, 420, 422, 423, 426, 428, 436, 451, 483, 507, 523, 556, 560, 576, 583, 594, 612, 633, 674, 693], "ζ = 1/4*": [47, 50, 65, 87, 100, 105, 114, 120, 129, 131, 132, 136, 159, 172, 175, 176, 177, 180, 189, 192, 203, 220, 226, 244, 245, 253, 254, 272, 280, 284, 294, 304, 313, 324, 340, 344, 366, 366, 375, 398, 400, 417, 425, 432, 442, 448, 452, 468, 486, 511, 519, 527, 558, 570, 573, 579, 639, 641, 673, 690], "ζ = 1/2": [80, 80, 82, 82, 102, 102, 117, 117, 122, 122, 130, 130, 163, 163, 192, 192, 197, 198, 201, 201, 205, 205, 235, 236, 245, 245, 255, 255, 281, 281, 303, 303, 322, 323, 341, 341, 366, 366, 386, 386, 404, 404, 425, 425, 474, 474, 476, 476, 502, 502, 518, 518, 547, 547, 568, 568, 653, 653, 678, 678]}, "(0, 0, ζ)": {"ζ = 0": [0, 0, 0, 79, 84, 100, 119, 125, 132, 135, 140, 141, 158, 160, 161, 166, 166, 171, 179, 187, 193, 227, 232, 234, 243, 255, 260, 281, 282, 284, 288, 297, 310, 318, 343, 356, 360, 364, 374, 394, 419, 420, 422, 423, 426, 427, 436, 451, 502, 507, 514, 555, 561, 567, 583, 593, 612, 635, 674, 693], "ζ = 1/4*": [36, 36, 62, 77, 86, 99, 121, 124, 131, 132, 134, 138, 155, 156, 162, 165, 168, 172, 180, 193, 203, 212, 231, 238, 243, 255, 259, 274, 279, 284, 293, 301, 305, 316, 343, 354, 358, 365, 374, 388, 419, 419, 422, 422, 431, 439, 449, 456, 500, 507, 509, 538, 562, 566, 584, 592, 622, 636, 679, 692], "ζ = 1/2": [62, 62, 67, 67, 113, 113, 114, 114, 128, 128, 131, 131, 147, 147, 165, 165, 176, 176, 188, 188, 204, 204, 236, 236, 252, 252, 258, 259, 282, 282, 298, 298, 310, 310, 346, 346, 363, 363, 378, 378, 418, 418, 422, 422, 440, 440, 477, 477, 484, 484, 518, 518, 564, 564, 588, 588, 634, 634, 687, 687]}}, "density_of_states": {"bin_width_cm-1": 40, "percent_of_modes": [0, 3, 11, 7, 11, 9, 7, 8, 4, 8, 6, 3, 7, 5, 4, 1, 4, 2]}, "mean_frequency_cm-1": 317, "mean_frequency_by_element_cm-1": {"La": 131, "Co": 219, "Ge": 281, "O": 402}, "debye_temperature_of_the_mean_frequency_K": 609, "widest_gap_cm-1": 18, "branch_groups": [{"branches": 56, "range_cm-1": [0, 594], "kinetic_energy_percent": {"O": 57, "La": 21, "Co": 11, "Ge": 10}}, {"branches": 4, "range_cm-1": [612, 693], "kinetic_energy_percent": {"O": 95}}], "zero_point_energy_meV_per_atom": 59.0, "vibrational_free_energy_meV_per_atom": {"50 K": 59, "100 K": 57, "200 K": 47, "298 K": 29, "600 K": -65, "1000 K": -245}, "vibrational_entropy_J_per_K_mol_atoms": {"50 K": 1.4, "100 K": 5.4, "200 K": 14.1, "298 K": 21.5, "600 K": 36.9, "1000 K": 49.2}, "isochoric_heat_capacity_J_per_K_mol_atoms": {"50 K": 3.3, "100 K": 8.8, "200 K": 16.4, "298 K": 20.0, "600 K": 23.5, "1000 K": 24.4}, "isochoric_specific_heat_at_298_K_J_per_g_K": 0.397, "mean_on_site_force_constant_N_per_m": {"La": 183, "Co": 185, "Ge": 405, "O": 175}, "rms_displacement_along_one_axis_at_298_K_Å": {"La": 0.071, "Co": 0.065, "Ge": 0.056, "O": 0.083}, "rms_displacement_along_one_axis_at_0_K_Å": {"La": 0.033, "Co": 0.038, "Ge": 0.032, "O": 0.057}, "rms_displacement_by_axis_at_298_K_Å": {"La": {"a": 0.07, "b": 0.074, "c": 0.07}, "Co": {"a": 0.064, "b": 0.066, "c": 0.066}, "Ge": {"a": 0.056, "b": 0.057, "c": 0.056}, "O": {"a": 0.081, "b": 0.086, "c": 0.082}}}, "ground_state": {"method": "r²SCAN+U", "program": "dft", "energy_above_hull_meV_per_atom": 0, "magnetic_order": "antiferromagnetic"}, "notes_on_the_results": {"notes": ["The optical frequencies at Γ are without the shift of the longitudinal modes, which takes none above the highest.", "The zone's boundary is listed only where a wave doubles the cell. The softest mode there has 73% of its kinetic energy on La and 15% on O, and moves the atoms mostly along b. La moves furthest.", "The forces are those of its calculated antiferromagnetic order at 0 K."]}, "run_times": {"this_property": ["r²SCAN+U single point, 289 runs (spin-polarised): from 63 s (40 atoms, 32 k-points) to 4.4 min (80 atoms, 16 k-points) on 16 vCPUs (AMD EPYC), summing to 13 h.", "PBEsol+U single point, 3 runs (40 atoms, spin-polarised): from 18 s (16 k-points) to 40 s (90 k-points) on 16 vCPUs (AMD EPYC), summing to 82 s.", "PBEsol+U search for the lowest filling of the orbitals (40 atoms, 8 k-points, spin-polarised, light settings): 6.0 min on 4 vCPUs (AMD EPYC).", "PBEsol+U relaxation (40 atoms, 16 k-points, spin-polarised, 5 steps): 32 s on 16 vCPUs (AMD EPYC).", "PBEsol+U single point with band energies, 2 runs (40 atoms, 90 k-points, spin-polarised): 52 s (bands at 33 k-points) and 94 s (bands at 93 k-points) on 16 vCPUs (AMD EPYC).", "PBEsol+U DFPT permittivity and Born charges with their ground state (40 atoms, 36 k-points, further k-points of its own for the field's response, spin-polarised): 7.4 min on 16 vCPUs (AMD EPYC).", "phonopy, phonon spectrum and thermal properties from given force constants (20 atoms): 11 s on 4 vCPUs (AMD EPYC).", "phonopy, phonon density of states from given force constants (20 atoms): 4 s on 4 vCPUs (AMD EPYC).", "phonopy, phonon dispersion from given force constants (20 atoms): 2 s on 4 vCPUs (AMD EPYC).", "Together these used 207 vCPU-hours."]}}